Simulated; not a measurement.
{"formula": "In4SbAs3", "space_group": "P-43m", "property": "Mössbauer parameters", "of": {"nucleus": "121Sb"}, "method": {"name": "r²SCAN+rVV10", "program": "dft", "known_error": "In our tests its isomer shifts missed 16 measured ones by 0.5 mm/s on average, and its quadrupole couplings missed 83 measured ones of various elements, three of them Sb's, by 10% in the median."}, "notes": ["The parameters are for atoms at rest. Velocities are for the γ ray of 37.13 keV.", "The isomer shift is against InSb, from the density at the nucleus by a straight line that is fitted to the measured shifts of 16 sites. In our tests that line put InSb itself at +0.47 mm/s, and not at zero. How well it ranks similar crystals hasn't been tested.", "The values leave out spin–orbit coupling."], "caution": "The crystal's structure or ground state is in some doubt; see the notes after the results.", "structure": {"cell": {"a": 6.195}, "sites": [["In", "4e", 0.2582, 0.2582, 0.2582], ["Sb", "1a", 0, 0, 0], ["As", "3c", 0, 0.5, 0.5]], "relaxed_in": "r²SCAN+rVV10", "starting_structure": "an ordered model of a disordered alloy, made by putting other elements into a structure from the Materials Project or the Crystallography Open Database and relaxing it with the learned potential PET-OMat"}, "values": {"sites": {"Sb": {"isomer_shift_mm_per_s": 0.71, "quadrupole_coupling_mm_per_s": 0}}}, "ground_state": {"method": "r²SCAN+rVV10", "program": "dft", "energy_above_hull_meV_per_atom": 18, "magnetic_order": "none"}, "notes_on_the_results": {"notes": ["By Löwdin's projections, Sb's valence shell holds 1.44 s and 3.57 p electrons. These counts move charge from anions to cations, so they compare only between sites with like neighbours, and to about 0.03 electron. In a few test crystals an s electron was worth about −19 mm/s of shift, and a p electron +1.", "The remaining notes are on the crystal's structure and ground state.", "The ground state's bands, in r²SCAN+rVV10, touch or overlap only slightly, and that functional can close a real gap."]}, "run_times": {"this_property": ["r²SCAN+rVV10 single point with electric field gradients (8 atoms, 13×13×13 k-mesh): 11 s on 16 vCPUs (AMD EPYC).", "r²SCAN+rVV10 single point with electric field gradients (8 atoms, 864 k-points): 15 s on 4 vCPUs (AMD EPYC).", "r²SCAN+rVV10 single point (8 atoms, 500 k-points): 17 s on 4 vCPUs (AMD EPYC).", "Together these used 5.1 vCPU-minutes."]}}